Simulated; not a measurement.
{"series": "The resistance of grain boundaries in Pt (fcc): symmetric tilt about [-111]", "what_changes": "the tilt angle, which is 0° on (110). A member keeps its usual name, which may be another description of the same boundary.", "about": "These values are gathered from the members' own records, and the series may have further members that aren't given here. A pair of members is compared in the methods that have both. The methods disagree on it if two put it in opposite orders, each by more than any stated margin, and it's otherwise too close to tell if one is within that margin. Signs are counted likewise. A percentage is null where the mean size is within the margin. Agreement between methods doesn't show that they're right.", "quantities": [{"quantity": "the specific resistance at 300 K, in fΩ m²", "methods_and_checks": ["The resistance leaves out the perfect crystals' ballistic one. This method missed its lab check. As a share of what measured polycrystals show for each boundary crossed, which is itself uncertain by up to twofold, the median resistance of clean coincidence boundaries was about 90% in Al, 20% in Cu and 20% in Ni. Against less certain measurements it was about 50% in Au and 80% in Mo. Aluminium's coherent twin resisted 9 times as much as in its one measurement, in each of two programs. Earlier studies by this method missed too, as real boundaries in bulk metals resisted more than the calculated ones."], "members": [{"member": "Σ21 (541)[-111] symmetric tilt boundary, at 21.8°"}, {"member": "Σ13 (431)[-111] symmetric tilt boundary, at 27.8°"}, {"member": "Σ7 (321)[-111] symmetric tilt boundary, at 38.2°"}, {"member": "Σ19 (532)[-111] symmetric tilt boundary, at 46.8°"}, {"member": "Σ3 (112)[1-10] symmetric tilt boundary, at 60.0°"}]}]}